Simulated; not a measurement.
{"formula": "Y2CoPt3Al4", "space_group": "P-4m2", "property": "magnetic ground state among collinear orders", "method": {"name": "r²SCAN", "program": "dft", "known_error": "On metals of V to Ni other than oxides and halides in our tests, it told rightly whether a magnet has a net moment or is an antiferromagnet in 82 of 96, made strong magnets' net moments 14% too large on average, and gave moments to 13 of 22 that have no magnetic order. Its competing phases and elements may have used any of our builds. Put on one zero, their energies agreed within 0.13 meV per atom in nine of ten, but about one magnetic run in fifty ended in another state."}, "notes": ["The moments are spins alone, and a site's is that within a sphere whose radius is about 0.4 of its atom's shortest bond.", "The values with spin–orbit coupling rest on a further run, with no atom moved and the spins started along c. All the others leave it out.", "r²SCAN puts the magnetic metals Cr, Fe and Co too low in energy beside many of their compounds, so one that has been made can seem unstable, most of all where that element is among its competing phases.", "Plain r²SCAN's moments in the antiferromagnetic metals that we tested were about right where the measured ones are large, but 1 to 2 μB too high where those are about 2 μB or less. Plain r²SCAN also gives moments, small or large, to many metals that have no magnetic order."], "caution": "Some of these results are doubtful; see the notes after them.", "structure": {"cell": {"a": 4.22, "c": 10.061}, "sites": [["Y", "2g", 0, 0.5, 0.2371], ["Co", "1a", 0, 0, 0], ["Pt", "1b", 0.5, 0.5, 0], ["Pt", "2g", 0, 0.5, 0.6358], ["Al", "1c", 0.5, 0.5, 0.5], ["Al", "1d", 0, 0, 0.5], ["Al", "2g", 0, 0.5, 0.8794]], "relaxed_in": "r²SCAN", "starting_structure": "a calculated one from the Alexandria database"}, "values": {"magnetic_order": "antiferromagnetic", "kind_of_order_is_decided_in_this_method": true, "net_moment_μB_per_formula_unit": 0.0, "site_moments_μB": {"Co": [1.24, -1.24]}, "with_spin_orbit": {"sizes_of_spin_moments_μB": {"Co": 1.23}}, "without_it_on_the_same_k_points": {"sizes_of_spin_moments_μB": {"Co": 1.24}}, "list_of_orders": [{"order": "the ground state's order (spins opposed in all of the Co–Co pairs at 4.22 Å and all at 10.05 Å)", "energy_meV_per_magnetic_atom": -24}, {"order": "spins opposed in all of the Co–Co pairs at 4.22 Å and none at 10.05 Å", "energy_meV_per_magnetic_atom": -18.0}, {"order": "parallel spins", "energy_meV_per_magnetic_atom": 0}, {"order": "spins opposed in none of the Co–Co pairs at 4.22 Å and all at 10.05 Å", "energy_meV_per_magnetic_atom": 3.8}]}, "ground_state": {"method": "r²SCAN", "program": "dft", "energy_above_hull_meV_per_atom": 67}, "notes_on_the_results": {"notes": ["By their coarse meshes of k-points, the list's energies can be several meV off.", "Spins are opposed in all of the Co–Co pairs at 4.22 Å and in none at 5.97 Å. The spins form alternating (111) layers, 2.9 Å apart. Only some starts reach its moments, and DFT often gives such a metal moments that the real one lacks, so this one's may not be real.", "This is the lowest state found from 13 collinear starts. The list's distances and energies, per Co, are from rougher runs with fewer k-points, on one structure close to the final one. With the two compared states relaxed and with the full k-points, this state lies 22 meV per Co below parallel spins. The list leaves out further states, from +48 up."]}}